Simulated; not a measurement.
{"material": "amorphous Mg₀.₆Si₀.₄O₁.₂N₀.₁₃ on 4H-SiC", "family": "amorphous insulators on GaN and silicon carbide", "design": {"channel": "4H-SiC", "host": "Mg", "guest": "Si", "share": 0.4, "nitrogen": 0.1}, "what": "one cell of amorphous Mg₀.₆Si₀.₄O₁.₂N₀.₁₃", "formula": "Mg33N8O65Si22", "method": "Quenched from the melt with the learned potential PET-MAD, which also gave the vibrations, and relaxed with its cell in r²SCAN (our DFT code). The gap with vibrations is from one snapshot, so its difference from the gap at rest is noisy. A gap is at Γ. It passes over one filled level for every 20 anions, and up to as many empty ones that are spread over fewer than ten atoms. The optical permittivity is from r²SCAN in VASP.", "check_against_measurements": {"summary": "Barriers for holes were compared with 18 photoemission values from three groups, mostly of simple oxides on GaN. A change of insulator within one group's values was 0.63 eV off, against 1.03 eV for predicting no change, but among the metal oxides alone it was hardly better than predicting no change. Barriers for electrons failed the same check (1.6 eV off, no better than no change), and oxynitrides, the interface's own dipole and the other properties are unchecked.", "properties": {"barrier for holes": {"bar": "missed, with an error in a change of 0.63 eV, where 0.5 was allowed and predicting no change gives 1.03", "least_change_taken_as_resolved": "0.65 eV"}}, "failed": {"barrier for electrons": "an error in a change of 1.63 eV, against a bar of 0.50 and 1.60 for predicting no change"}}, "known_limit": "Against 12 measured cases on GaN and SiC, ten of this method's conduction edges were within about 0.8 eV, as often high as low. MgO's was about 3 eV too low, and that of an oxide of Al and Ti 1.5 eV too high. So a change in the barrier for electrons between insulators was no better than predicting none.", "caveats": ["By our own rule, a cell is partly crystallised if its cations' strongest Bragg peak is over half a perfect crystal's. Glassy ones have 0.15 to 0.4 of it, and some lie between.", "The hybrid's gaps of these glasses can miss those of real films by about 2 eV either way. Silica's is 9.9 eV against a measured 8.9 (Afanas'ev and Stesmans, 2000), and MgO's barriers on GaN are 2.3 eV for holes and 0.1 for electrons, against a measured 1.2 and 2.8 (Supardan and colleagues, 2019)."], "quench_ps": 14.7, "partly_crystallised": false, "density_g_cm3": 2.608, "optical_permittivity_zz": 2.58, "gap_ev": {"r2scan": 3.658, "hse06": 4.602, "dielectric_dependent_pbe0": 6.564, "dielectric_dependent_pbe0_with_vibrations": 6.53}, "cations": {"Mg": {"anions_around": 4.545, "median_bond_angstrom": 2.025}, "Si": {"anions_around": 4.0, "median_bond_angstrom": 1.643}}, "largest_force_left_ev_angstrom": 0.054, "structure_from_learned_potential": {"lattice_angstrom": [[11.795, 0.0, 0.0], [0.0, 11.795, 0.0], [0.0, 0.0, 11.795]], "sites_fractional": [["O", 0.0129, 0.0509, 0.326], ["Si", 0.7424, 0.4266, 0.7843], ["Mg", 0.8625, 0.2443, 0.6219], ["O", 0.0885, 0.779, 0.3364], ["Mg", 0.9336, 0.4268, 0.9013], ["Mg", 0.6493, 0.9517, 0.9904], ["O", 0.9895, 0.4614, 0.5246], ["Mg", 0.3619, 0.7081, 0.234], ["N", 0.1823, 0.4055, 0.1281], ["O", 0.4903, 0.4344, 0.5188], ["Mg", 0.9513, 0.6667, 0.0833], ["O", 0.003, 0.8861, 0.5129], ["O", 0.3797, 0.7906, 0.7488], ["O", 0.4251, 0.0273, 0.4345], ["O", 0.5245, 0.8596, 0.9084], ["N", 0.5384, 0.8373, 0.4544], ["Si", 0.1063, 0.2877, 0.076], ["Si", 0.7733, 0.7313, 0.4364], ["O", 0.61, 0.2869, 0.0653], ["Mg", 0.5391, 0.1631, 0.9906], ["N", 0.9698, 0.228, 0.4851], ["O", 0.9749, 0.8736, 0.7514], ["O", 0.5072, 0.9472, 0.6908], ["Si", 0.1596, 0.8475, 0.0732], ["Mg", 0.994, 0.9069, 0.2541], ["O", 0.3572, 0.2329, 0.4624], ["Si", 0.4899, 0.5851, 0.0759], ["Si", 0.0282, 0.7594, 0.4644], ["O", 0.9072, 0.69, 0.4276], ["O", 0.2119, 0.2022, 0.0286], ["O", 0.338, 0.3782, 0.3003], ["O", 0.124, 0.9493, 0.1539], ["Mg", 0.0918, 0.7697, 0.6841], ["O", 0.8562, 0.1569, 0.7846], ["O", 0.6276, 0.3956, 0.3331], ["O", 0.057, 0.0276, 0.8789], ["O", 0.2857, 0.1454, 0.2633], ["O", 0.2991, 0.5441, 0.5752], ["Mg", 0.2565, 0.8087, 0.8496], ["Mg", 0.6582, 0.4378, 0.0349], ["O", 0.7463, 0.9961, 0.6841], ["N", 0.6704, 0.6418, 0.4854], ["Mg", 0.5891, 0.3228, 0.5937], ["O", 0.7544, 0.5479, 0.717], ["O", 0.2021, 0.7383, 0.1542], ["O", 0.4868, 0.2019, 0.2804], ["Mg", 0.0296, 0.065, 0.4893], ["Mg", 0.4327, 0.0483, 0.2299], ["Mg", 0.6235, 0.6213, 0.6483], ["O", 0.4038, 0.1611, 0.8876], ["Mg", 0.8757, 0.9116, 0.6223], ["Si", 0.0971, 0.5822, 0.8656], ["Mg", 0.9479, 0.9066, 0.925], ["O", 0.9916, 0.5747, 0.9527], ["Mg", 0.627, 0.262, 0.2244], ["O", 0.335, 0.0939, 0.6327], ["O", 0.2732, 0.8702, 0.9986], ["Mg", 0.4343, 0.8746, 0.05], ["O", 0.2093, 0.5282, 0.9266], ["O", 0.8789, 0.8204, 0.173], ["N", 0.2353, 0.5859, 0.3098], ["O", 0.0425, 0.0718, 0.6571], ["Si", 0.761, 0.0604, 0.8076], ["O", 0.6329, 0.0959, 0.8582], ["Mg", 0.9066, 0.5077, 0.6544], ["O", 0.7915, 0.6217, 0.1288], ["Mg", 0.1388, 0.5105, 0.6075], ["Mg", 0.2648, 0.6715, 0.4795], ["O", 0.827, 0.4571, 0.3461], ["Si", 0.0712, 0.9799, 0.7515], ["Mg", 0.6355, 0.9152, 0.578], ["O", 0.1877, 0.9081, 0.7277], ["O", 0.3663, 0.5263, 0.0889], ["Si", 0.5794, 0.7143, 0.3963], ["O", 0.311, 0.8379, 0.4874], ["O", 0.0387, 0.2197, 0.1708], ["O", 0.1423, 0.7009, 0.8203], ["O", 0.6848, 0.8016, 0.0582], ["N", 0.101, 0.384, 0.3516], ["O", 0.4614, 0.7165, 0.0983], ["O", 0.6144, 0.7537, 0.751], ["O", 0.3407, 0.3604, 0.9456], ["O", 0.518, 0.0194, 0.0849], ["O", 0.197, 0.2257, 0.8113], ["Si", 0.7586, 0.7532, 0.1659], ["Mg", 0.1371, 0.096, 0.2208], ["O", 0.8636, 0.3696, 0.7404], ["Si", 0.4149, 0.8883, 0.4105], ["Si", 0.1337, 0.67, 0.2554], ["Si", 0.2064, 0.44, 0.2771], ["O", 0.484, 0.5528, 0.7065], ["O", 0.3903, 0.8816, 0.2724], ["O", 0.4725, 0.6409, 0.3461], ["Si", 0.4186, 0.1287, 0.5284], ["Si", 0.3624, 0.2411, 0.3229], ["O", 0.5352, 0.1647, 0.5911], ["O", 0.623, 0.363, 0.7597], ["O", 0.5468, 0.5588, 0.9504], ["O", 0.3815, 0.3639, 0.6993], ["O", 0.7751, 0.8467, 0.5114], ["Si", 0.0572, 0.34, 0.4835], ["O", 0.769, 0.4433, 0.9185], ["Si", 0.5058, 0.8353, 0.7729], ["Si", 0.7496, 0.351, 0.3886], ["Mg", 0.9745, 0.5162, 0.3624], ["Mg", 0.4757, 0.4359, 0.8273], ["O", 0.7395, 0.3227, 0.5239], ["O", 0.0494, 0.5122, 0.7557], ["Si", 0.2698, 0.4549, 0.0243], ["N", 0.7005, 0.7373, 0.3011], ["Mg", 0.9411, 0.2051, 0.3117], ["O", 0.0461, 0.8026, 0.0098], ["Mg", 0.497, 0.1054, 0.7512], ["Mg", 0.7108, 0.5475, 0.2661], ["Mg", 0.3293, 0.918, 0.6387], ["Mg", 0.4816, 0.471, 0.3591], ["N", 0.1047, 0.6776, 0.5476], ["O", 0.7971, 0.9711, 0.9104], ["O", 0.5777, 0.5249, 0.161], ["O", 0.156, 0.3417, 0.5803], ["O", 0.0214, 0.6042, 0.2199], ["Mg", 0.0253, 0.1877, 0.8422], ["O", 0.7754, 0.241, 0.3067], ["Si", 0.4078, 0.4765, 0.6203], ["O", 0.0276, 0.3098, 0.9637], ["Mg", 0.2598, 0.2524, 0.6616], ["Mg", 0.6256, 0.7135, 0.9227], ["Si", 0.2868, 0.2295, 0.9137]]}, "structure_after_r2scan": {"lattice_angstrom": [[11.822, -0.198, -0.019], [-0.198, 12.051, -0.182], [-0.019, -0.182, 11.502]], "sites_fractional": [["O", 0.0099, 0.0602, 0.3258], ["Si", 0.7428, 0.4332, 0.7869], ["Mg", 0.8527, 0.2532, 0.623], ["O", 0.0915, 0.7649, 0.3366], ["Mg", 0.9304, 0.4188, 0.9114], ["Mg", 0.6521, 0.9629, 0.9967], ["O", 0.9889, 0.4637, 0.5236], ["Mg", 0.359, 0.6967, 0.2232], ["N", 0.1816, 0.3969, 0.1241], ["O", 0.4846, 0.4339, 0.5074], ["Mg", 0.9477, 0.6707, 0.0816], ["O", 0.0001, 0.8874, 0.4881], ["O", 0.3836, 0.7928, 0.7475], ["O", 0.4266, 0.0262, 0.4169], ["O", 0.52, 0.8703, 0.9186], ["N", 0.5439, 0.8437, 0.4451], ["Si", 0.1062, 0.2795, 0.0675], ["Si", 0.7738, 0.7266, 0.4443], ["O", 0.6034, 0.284, 0.066], ["Mg", 0.5353, 0.16, 0.9882], ["N", 0.9673, 0.2303, 0.4938], ["O", 0.9759, 0.8638, 0.7552], ["O", 0.519, 0.9439, 0.6925], ["Si", 0.1601, 0.8439, 0.0826], ["Mg", 0.9995, 0.9045, 0.2835], ["O", 0.3423, 0.2217, 0.4696], ["Si", 0.4892, 0.5773, 0.0729], ["Si", 0.0297, 0.7572, 0.4671], ["O", 0.906, 0.6837, 0.4383], ["O", 0.2104, 0.1978, 0.0185], ["O", 0.3297, 0.3762, 0.3067], ["O", 0.1319, 0.9378, 0.1771], ["Mg", 0.0887, 0.7508, 0.7094], ["O", 0.8584, 0.1658, 0.784], ["O", 0.6277, 0.3961, 0.3271], ["O", 0.0585, 0.028, 0.8818], ["O", 0.2798, 0.1481, 0.2591], ["O", 0.3009, 0.5491, 0.5697], ["Mg", 0.2684, 0.8149, 0.8584], ["Mg", 0.6479, 0.4296, 0.032], ["O", 0.7549, 0.0003, 0.6816], ["N", 0.6625, 0.6466, 0.4921], ["Mg", 0.5831, 0.3282, 0.5855], ["O", 0.7572, 0.553, 0.724], ["O", 0.1986, 0.7272, 0.1484], ["O", 0.4802, 0.211, 0.2915], ["Mg", 0.028, 0.0747, 0.4903], ["Mg", 0.4274, 0.0575, 0.2343], ["Mg", 0.6266, 0.6256, 0.6605], ["O", 0.4037, 0.1584, 0.8806], ["Mg", 0.8875, 0.9198, 0.6211], ["Si", 0.1035, 0.5797, 0.8731], ["Mg", 0.946, 0.9152, 0.9365], ["O", 0.9988, 0.5658, 0.9613], ["Mg", 0.6229, 0.2575, 0.2254], ["O", 0.3406, 0.0763, 0.6283], ["O", 0.2768, 0.873, 0.0134], ["Mg", 0.439, 0.8773, 0.0727], ["O", 0.21, 0.509, 0.9166], ["O", 0.8841, 0.8237, 0.1873], ["N", 0.2284, 0.5781, 0.3064], ["O", 0.037, 0.0513, 0.657], ["Si", 0.7649, 0.0672, 0.8081], ["O", 0.6358, 0.0993, 0.8559], ["Mg", 0.9068, 0.5143, 0.6559], ["O", 0.7838, 0.6367, 0.1152], ["Mg", 0.1406, 0.5178, 0.6036], ["Mg", 0.2664, 0.6738, 0.4761], ["O", 0.8246, 0.4644, 0.3393], ["Si", 0.0743, 0.9686, 0.7558], ["Mg", 0.6432, 0.9145, 0.5773], ["O", 0.1895, 0.9006, 0.7347], ["O", 0.3613, 0.5275, 0.0902], ["Si", 0.5793, 0.7163, 0.3968], ["O", 0.3171, 0.8361, 0.4753], ["O", 0.0355, 0.2105, 0.1596], ["O", 0.1577, 0.6995, 0.8472], ["O", 0.6858, 0.8211, 0.0712], ["N", 0.0911, 0.3779, 0.3467], ["O", 0.4723, 0.7094, 0.0862], ["O", 0.6135, 0.7543, 0.7686], ["O", 0.3438, 0.3548, 0.9434], ["O", 0.5219, 0.0294, 0.0944], ["O", 0.2018, 0.2202, 0.7961], ["Si", 0.761, 0.7628, 0.1709], ["Mg", 0.131, 0.0932, 0.2143], ["O", 0.8626, 0.3788, 0.7415], ["Si", 0.4211, 0.8865, 0.3977], ["Si", 0.1299, 0.6592, 0.2509], ["Si", 0.2006, 0.4338, 0.2756], ["O", 0.4848, 0.5544, 0.7036], ["O", 0.3968, 0.8746, 0.2555], ["O", 0.4695, 0.6438, 0.3427], ["Si", 0.4168, 0.121, 0.5222], ["Si", 0.3535, 0.2439, 0.3273], ["O", 0.5326, 0.1682, 0.5835], ["O", 0.6229, 0.3691, 0.7564], ["O", 0.545, 0.5467, 0.9471], ["O", 0.38, 0.3697, 0.6909], ["O", 0.7799, 0.8416, 0.5201], ["Si", 0.0526, 0.343, 0.4859], ["O", 0.7684, 0.4424, 0.9259], ["Si", 0.5097, 0.8389, 0.779], ["Si", 0.7486, 0.3588, 0.3829], ["Mg", 0.975, 0.5132, 0.3603], ["Mg", 0.476, 0.4368, 0.8205], ["O", 0.7375, 0.3335, 0.5213], ["O", 0.0507, 0.5348, 0.7486], ["Si", 0.2696, 0.4465, 0.0204], ["N", 0.7042, 0.7313, 0.3054], ["Mg", 0.9425, 0.2098, 0.3094], ["O", 0.0427, 0.8088, 0.0144], ["Mg", 0.4993, 0.1013, 0.7447], ["Mg", 0.7146, 0.554, 0.258], ["Mg", 0.3288, 0.9082, 0.6357], ["Mg", 0.4853, 0.4744, 0.346], ["N", 0.1087, 0.6857, 0.5538], ["O", 0.8007, 0.9847, 0.9144], ["O", 0.5717, 0.521, 0.1639], ["O", 0.156, 0.3525, 0.5795], ["O", 0.014, 0.5966, 0.215], ["Mg", 0.0292, 0.1811, 0.8285], ["O", 0.7767, 0.2479, 0.3026], ["Si", 0.4067, 0.4805, 0.6124], ["O", 0.03, 0.3038, 0.9532], ["Mg", 0.2626, 0.2588, 0.6446], ["Mg", 0.6104, 0.7237, 0.9452], ["Si", 0.2887, 0.2256, 0.9042]]}, "run_times": ["r²SCAN and HSE06 on the channel's crystal in our DFT code (8 atoms): 8 s on 16 vCPUs (Intel Xeon).", "melt, quench and vibrations of the glass with PET-MAD, 6 runs (128 atoms): 2,172 to 3,231 s each on 4 vCPUs (AMD EPYC).", "r²SCAN relaxation of the glass in our DFT code, 6 runs (128 atoms): 153 to 487 s each on 16 vCPUs (AMD EPYC, Intel Xeon).", "levels of the glass in our DFT code, once with HSE06 and twice with dielectric-dependent PBE0, 6 runs (128 atoms): 272 to 556 s each on 16 vCPUs (AMD EPYC).", "melt and quench of the insulator on the channel with PET-MAD, 10 runs (296 atoms): 1,374 to 2,069 s each on 16 vCPUs (AMD EPYC).", "r²SCAN relaxation of the stack in our DFT code, 10 runs (392 atoms): 215 to 770 s each on 16 vCPUs (AMD EPYC, Intel Xeon)."]}